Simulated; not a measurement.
{"title": "A matched pair for the selective deposition of Co: CCTBA, with BuSH as the inhibitor, on Cu(111) and on SiOCH", "precursor": "CCTBA [dicobalt hexacarbonyl tert-butylacetylene]", "inhibitor": "BuSH [butanethiol]", "co-reactant": "H₂ [hydrogen]", "series": ["Selective deposition: each precursor, after BuSH [butanethiol], on two surfaces. The first is bare Cu(111), and the second is methylated amorphous SiO₂ (a model of SiOCH), with 2.8 Si–CH₃ and 1.4 OH per nm²"], "method": "Plane-wave PAW DFT, on periodic slabs. Learned potentials quenched any glass and proposed the poses and paths, and r²SCAN+rVV10 refined the lowest, so it gives the structures, bond lengths and charges. The other functionals' energies are single points on those structures, with hybrids only where the slab has a gap. A lower pose or path may exist, and only a few sorts of first reaction were searched. On a layer those were up to three sorts at what is left of the surface, and one attack on the inhibitor.", "known_errors": "Such calculations failed our test of whether they predict a measured selectivity. A kinetic rule, which we fixed beforehand, turned their energies into a call of growth on one surface, on the other, or with no selectivity. It was right for 22 of 50 published cases (44%), where always saying “no selectivity” is right for 25. Of the 25 selective cases it got 6 and had 3 backwards, and it called 9 of the other 25 selective. Where all the functionals agreed it was right for 19 of 38. On 24 further cases it got 11, as does that same guess. This tests the slabs, the energies and that rule together, and says nothing of any one energy's accuracy. The simpler comparisons of rates that are given here weren't tested themselves, and neither they nor the methods' agreement should be read as a forecast of whether or where a film grows. Each surface is one small, ideal patch, which is taken to stay as it is. A rate is that of the most reactive site that was found, however scarce, so a face with few such sites can seem as reactive as one with many. Steps, grain boundaries, dirt, later reactions, the precursor's decomposition in the gas and the growth of nuclei are left out, so a ratio of first steps' rates isn't a film's selectivity. This method's transition states missed our check against measurements: r²SCAN+rVV10 put 18 of 19, mostly of small molecules on silicon and metals, lower against the gas than experiments do, and was off by 0.38 eV on average (76% of their mean size, or 3.7 decades in a rate at 250 °C), and rev-vdW-DF2 by 0.30 eV (59%). A second check judged r²SCAN+rVV10's mean errors by pass marks that we fixed beforehand. Its measurements are mostly of small molecules, and its desorptions mostly of weakly bound ones, near 200 K. The 55 free-energy barriers to desorption from metals were 22% off, mostly too high, which passes, but is no better than guessing one value for all (rev-vdW-DF2 was 30% off, mostly too low, and misses). Without Au and Ag r²SCAN+rVV10's error is 32%, which would miss. The 31 on bare oxides and graphite were 18% off, which passes (rev-vdW-DF2 was 29% off, and misses). The 20 prefactors of desorption were 1.5 decades off, mostly too high, which only just passes, but is no better than guessing one value for all. The 16 free-energy barriers to a first reaction on metals were 26% off, mostly too low, which misses (rev-vdW-DF2 was 26% off, mostly too low, and misses). The 14 free-energy barriers to a layer's decomposition on metals were 51% off, mostly too high, which misses, and is no better than guessing one value for all (rev-vdW-DF2 was 50% off, and misses). The worst was four times too high, in a perfect layer that left its fragments no free site, and 3 more layers gave no value. The 10 chances that a precursor reacts at a collision were 4.2 decades off, too high in 8, which misses, and is no better than guessing one value for all (rev-vdW-DF2 was 4.0 decades off, too high in 8, and misses). About half of those references are our estimates from the dose that saturates a face, whereas the calculation is for its best site. The 12 chances that H₂ or CH₄ reacts at a collision with a metal were 1.6 decades off, too high in 12, which passes (rev-vdW-DF2 was 1.0 decades off, too high in 10, and passes). The 43 full layers' densities were 27% off, which misses. On metals the outcome was right for 42 of 43 molecules that react on heating, and 18 of 27 that leave whole, which misses. Another 5 of its slowest cases hadn't ended. No rate was checked for a precursor of Mo, Ru or Hf, on a native oxide, or for any precursor on a layer. The SiOCH slab may not be in its lowest form. ", "definitions": "Energies are electronic ones, in eV, with no zero-point term. A binding energy, a top and a reaction energy count from the surface and the molecule apart, and are negative where they lie lower. A reaction's top is its highest saddle, or what stands in for one, and its products may lie higher still. Its barrier is that top above the whole molecule's bound state, as it's given. No barrier was searched between that state and the gas or a path's start, so the desorption barrier is taken as the binding's size. A reaction's values are those of the site where its path was followed, and its product may lie lower at another. A table of the fastest reaction's rates takes each method's own fastest at each temperature. But on a layer each reaction's way in from the gas was followed too, and gives the top where it's the harder step. A layer's loss counts from the intact layer, with any co-reactant apart. It's that of one of the better-held molecules, so a weaker one may go sooner, and the last ones later. A method that has no value for it is given r²SCAN+rVV10's in the fates. Those and the uptakes are a freshly dosed layer's, before any co-reactant. A star marks what is bound to the surface, and ·H a molecule or ligand that has taken up a hydrogen.", "rates": {"about": "Rates are by transition-state theory, from each named method's energies on r²SCAN+rVV10's structures, with a value for each temperature. The spread is the range of the methods' logarithms. rev-vdW-DF2 and optB88-vdW are close kin, so their agreement shows little. Gases are ideal, with their translation, rigid rotation, symmetry number and spin. Calculated vibrations are r²SCAN+rVV10's harmonic ones, of the whole molecule and of the surface's light atoms that it engages. A small imaginary one counts as real, and any under 50 cm⁻¹ is raised to that. Estimated vibrations come from a rule of ours, which turns a gas's rigid motions into soft vibrations and is fitted to calculated ones, so their prefactors are only typical ones. On 919 calculated states, most of them outside that fit, it misses the free energy's thermal part by 12% on average (about 13-fold in a rate at 280 °C), and by far more with bulky ligands, so it's shifted to match a like calculated state where there is one. For a bulky precursor that is bonded or reacting on an insulator's layer, that shift instead comes from fits of ours to how tightly its structure is held, made on about 4,000 calculated states. With each face left out in turn, they miss those states' thermal part by 5% on average (about threefold in a rate at 250 °C). They're less sure in the most crowded states, and at a top that is no saddle. On a conductor's layer the same fits are used, and are less sure, since they were made on insulators. They're corrected there by half of their mean miss on the clean face, for that precursor or else for others. Every site is taken to cover 0.2 nm², to match the calculated one, to ignore its neighbours and to trap each molecule that strikes it while it's empty. Desorption follows from that by detailed balance. “At once” marks a constant over kT/h, about 10¹³ s⁻¹, where this theory fails and no spread is given. A reaction's rate is how fast an unreacted site is converted for good, if that were its only reaction. A product can fall back until its by-product leaves, or until a further step uses it up, which is assumed to take a second. Only the time that a site spends unreacted is counted, so a rate can exceed that step's. A layer's group that leaves as a molecule counts as lost only once it's in the gas. An H atom that splits off an arriving molecule on a metal is assumed not to return. The rate includes the wait for a molecule, so it can't exceed the collisions, and methods that all reach that limit may still differ on the barrier. Tunnelling, other conformers and a weakly bound molecule's free gliding are left out, so the spread isn't the whole error. These are single steps on an ideal face, and not rates of growth.", "celsius": [150, 250, 350], "pressures_Pa": {"precursor": 10, "inhibitor": 100, "co-reactant": 100}}, "surfaces": {"Cu(111)": {"is": "bare Cu(111)", "work_function_eV": {"r²SCAN+rVV10": 4.94}}, "SiOCH": {"is": "methylated amorphous SiO₂ (a model of SiOCH), with 2.8 Si–CH₃ and 1.4 OH per nm²", "note": "This is one patch of 1.5 nm² of one glass, whose sites differ from each other and from other patches'. It has strained small rings, and hollows about 5 Å deep. Its methyls are all on top, where a real low-k film also has them inside, and often pores.", "slab's_band_edges_from_the_vacuum_eV": {"r²SCAN+rVV10": {"highest_filled": -7.73, "lowest_empty": -1.43}, "HSE06-D3(BJ)": {"highest_filled": -8.57, "lowest_empty": -1.24}}}}, "precursor_on_the_clean_surfaces": {"SiOCH": {"cell": "1.45 nm², 109 atoms before the gas, 1×1 k-points and 540 eV", "whole_molecule": {"held_by": "no bond or hydrogen bond, going by distances", "shortest_distances_Å": {"its Co to the face's H": 2.62}, "bader_charge_of_the_bound_molecule_e": 0.02, "binding_energy_eV": {"r²SCAN+rVV10": -0.75, "rev-vdW-DF2": -0.66, "optB88-vdW": -0.97, "HSE06-D3(BJ)": -0.85, "ωB97M-V": -0.82, "spread": "0.31 eV (41%)"}, "vibrations": "calculated", "desorption": {"log10_prefactor_per_second_at_250_C": 18.5, "log10_rate_constant_per_second": {"r²SCAN+rVV10": [10.8, 12.3, "at once"], "rev-vdW-DF2": [12.0, "at once", "at once"], "optB88-vdW": [8.2, 10.2, 11.5], "HSE06-D3(BJ)": [9.7, 11.4, 12.5], "ωB97M-V": [10.1, 11.7, 12.8], "spread": [3.8, null, null]}}}, "fastest_reaction_by_r²SCAN+rVV10_at_250_C": {"equation": "CCTBA → Co₂(CO)₅(C₆H₁₀)* + CO", "doubts": ["Some of these results are doubtful; see the notes after them."], "sort": "loss of its CO to the gas", "lengths_at_its_top_Å": {"Co–C, parting": 5.4, "Co–O, forming": 2.67}, "reaction_energy_with_the_by_product_in_the_gas_eV": {"r²SCAN+rVV10": 0.89, "rev-vdW-DF2": 0.95, "optB88-vdW": 0.61, "HSE06-D3(BJ)": 0.47, "ωB97M-V": 0.23, "spread": "0.72 eV (81%)"}, "vibrations": "calculated and estimated", "log10_prefactor_per_second_at_250_C": 11.4, "notes_on_the_results": {"doubts": ["A constrained structure stands in for its transition state, so its rate is rough."]}}, "other_reactions": [{"equation": "O–H* + CCTBA → O–Co₂(CO)₆(C₆H₁₀·H)*", "doubts": ["Its top is the highest structure on the lowest way through all that DFT's search calculated, and may be no true saddle."], "r²SCAN+rVV10": {"reaction_energy_eV": 0.18}, "notes_on_the_results": {"doubts": ["At 250 °C its product mostly falls back."]}}]}}, "inhibitor_on_the_clean_surfaces": {"Cu(111)": {"cell": "0.88 nm², 64 atoms before the gas, 4×4 k-points and 510 eV", "whole_molecule": {"held_by": "1 bond between its S and the face's Cu", "shortest_distances_Å": {"its S to the face's Cu": 2.34}, "bader_charge_of_the_bound_molecule_e": 0.05, "binding_energy_eV": {"r²SCAN+rVV10": -1.14, "rev-vdW-DF2": -0.9, "optB88-vdW": -1.0, "spread": "0.24 eV (21%)"}, "vibrations": "calculated", "desorption": {"log10_prefactor_per_second_at_250_C": 17.3, "log10_rate_constant_per_second": {"r²SCAN+rVV10": [4.6, 7.0, 8.7], "rev-vdW-DF2": [7.4, 9.3, 10.6], "optB88-vdW": [6.3, 8.4, 9.9], "spread": [2.8, 2.3, 1.9]}}}, "fastest_reaction_by_r²SCAN+rVV10_at_250_C": {"equation": "BuSH → SBu* + H*, by S–H scission", "doubts": ["Some of these results are doubtful; see the notes after them."], "sort": "scission of its S–H bond", "lengths_at_its_top_Å": {"S–H, parting": 1.67}, "bader_charge_of_the_gas's_atoms_at_its_end_e": -0.68, "reaction_energy_eV": {"r²SCAN+rVV10": -1.89, "rev-vdW-DF2": -1.42, "optB88-vdW": -1.44, "spread": "0.47 eV (25%)"}, "vibrations": "calculated", "log10_prefactor_per_second_at_250_C": 13.1, "notes_on_the_results": {"doubts": ["Its reaction energy is that of a lower form of the product, to which no way was calculated."]}}, "other_reactions": [{"equation": "BuSH → SH* + C₄H₉*", "doubts": ["Some of these results are doubtful; see the notes after them."], "r²SCAN+rVV10": {"reaction_energy_eV": -1.34}, "notes_on_the_results": {"doubts": ["At 250 °C its product mostly falls back.", "Its reaction energy is that of a lower form of the product, to which no way was calculated."]}}]}, "SiOCH": {"cell": "1.45 nm², 109 atoms before the gas, 1×1 k-points and 540 eV", "whole_molecule": {"held_by": "1 hydrogen bond between its S and the face's H and 1 hydrogen bond between its H and the face's O", "shortest_distances_Å": {"its S to the face's H": 2.22, "its H to the face's O": 2.27}, "bader_charge_of_the_bound_molecule_e": 0.06, "binding_energy_eV": {"r²SCAN+rVV10": -0.76, "rev-vdW-DF2": -0.75, "optB88-vdW": -0.96, "HSE06-D3(BJ)": -0.87, "ωB97M-V": -0.77, "spread": "0.21 eV (28%)"}, "vibrations": "calculated", "desorption": {"log10_prefactor_per_second_at_250_C": 16.9, "log10_rate_constant_per_second": {"r²SCAN+rVV10": [9.3, 10.8, 11.7], "rev-vdW-DF2": [9.4, 10.8, 11.8], "optB88-vdW": [6.8, 8.8, 10.1], "HSE06-D3(BJ)": [7.9, 9.6, 10.8], "ωB97M-V": [9.1, 10.6]}}}, "fastest_reaction_by_r²SCAN+rVV10_at_250_C": {"equation": "OH* + BuSH → SBu* + H₂O", "sort": "condensation of its S–H with the face's O–H group", "lengths_at_its_top_Å": {"S–H, parting": 1.76, "Si–O, parting": 1.8, "H–O, forming": 1.11, "Si–S, forming": 2.4}, "reaction_energy_with_the_by_product_in_the_gas_eV": {"r²SCAN+rVV10": 0.29, "rev-vdW-DF2": 0.25, "optB88-vdW": 0.14, "HSE06-D3(BJ)": 0.13, "ωB97M-V": 0.24, "spread": "0.16 eV (55%)"}, "desorption_barrier_of_the_by_product_eV": {"r²SCAN+rVV10": 0.32, "rev-vdW-DF2": 0.26, "optB88-vdW": 0.31, "HSE06-D3(BJ)": 0.26, "ωB97M-V": 0.28, "spread": "0.06 eV (19%)"}, "vibrations": "calculated and estimated", "log10_prefactor_per_second_at_250_C": 11.5}, "other_reactions": [{"equation": "BuSH → SBu* + H*, by S–H scission, opening one of the face's Si–O bonds", "r²SCAN+rVV10": {"reaction_energy_eV": -0.4}, "notes_on_the_results": {"doubts": ["At 250 °C its product mostly falls back."]}}]}}, "inhibitor_layers": {"Cu(111)": {"form": "a layer of C₄H₉S from BuSH, held by S–Cu bonds (BuSH → C₄H₉S* + ½ H₂)", "molecules_in_the_cell": 9, "molecules_per_nm2": 6.1, "height_Å": 7.9, "bonds_to_the_face": {"S–Cu": {"for_each_molecule": 3.0, "mean_Å": 2.31}}, "share_of_the_face_hidden_from_above": 0.97, "widest_opening_from_above_Å": 0.4, "widest_opening_with_one_missing_Å": 2.2, "energy_of_adding_the_first_eV": {"r²SCAN+rVV10": -1.59, "rev-vdW-DF2": -1.2, "optB88-vdW": -1.23, "spread": "0.39 eV (25%)"}, "loss_by_heat": {"equation": "C₄H₉S* → C₄H₉* + S*", "doubts": ["Some of these results are doubtful; see the notes after them."], "reaction_energy_eV": {"r²SCAN+rVV10": 1.39, "rev-vdW-DF2": 1.29, "optB88-vdW": 1.25, "spread": "0.14 eV (10%)"}, "vibrations": "calculated and estimated", "log10_rate_of_crossing_its_top_per_molecule_per_second": {"r²SCAN+rVV10": [0.7], "rev-vdW-DF2": [-3.7, -0.5, 1.7], "optB88-vdW": [-3.4, -0.3, 1.9]}, "notes_on_the_results": {"doubts": ["By r²SCAN+rVV10 at 250 °C its product mostly falls back, so its rate of crossing is an upper limit on its decomposing by this path.", "In C₄H₉S* → C₄H₉* + S* nothing was followed to the gas. Its products lie where the path ended, which may be far above their lowest places. So the molecule may decompose nearly as fast as it crosses that top."]}}, "loss_by_H₂": {"equation": "C₄H₉S* + H₂ → BuSH + H*", "reaction_energy_with_the_by_product_in_the_gas_eV": {"r²SCAN+rVV10": 1.69, "rev-vdW-DF2": 1.47, "optB88-vdW": 1.7, "spread": "0.23 eV (14%)"}, "the_same_with_the_product_settled_to_a_lower_form_which_the_rates_do_not_use_eV": {"r²SCAN+rVV10": 1.4, "rev-vdW-DF2": 1.22, "optB88-vdW": 1.45, "spread": "0.23 eV (16%)"}, "vibrations": "calculated", "notes_on_the_results": {"doubts": ["This is of H₂'s binding. No bound state of the whole molecule was found."]}}}, "SiOCH": {"no_layer": "No layer was built, since by r²SCAN+rVV10 the whole molecule leaves within a second even at 100 °C, and no reaction that was found would leave a lasting product within an hour at 1 kPa and up to 400 °C."}}, "precursor_on_a_full_layer": {"Cu(111)": {"note": "These take the layer as given, though r²SCAN+rVV10 doesn't show it to stay at 350 °C.", "not_searched": ["The clean face's reaction CCTBA → C₁₂H₉Co₂O₆* + H*, by C–H scission wasn't searched here."], "whole_molecule": {"held_by": "no bond or hydrogen bond, going by distances", "shortest_distances_Å": {"its H to an inhibitor's H": 2.16}, "height_of_its_Co_above_the_undisturbed_layer's_highest_heavy_atom_Å": 3.8, "bader_charge_of_the_bound_molecule_e": -0.13, "binding_energy_eV": {"r²SCAN+rVV10": -0.61, "rev-vdW-DF2": -0.58, "optB88-vdW": -0.88, "spread": "0.30 eV (49%)"}, "vibrations": "estimated", "desorption": {"log10_rate_constant_per_second": {"r²SCAN+rVV10": [12.9, "at once", "at once"], "rev-vdW-DF2": ["at once", "at once", "at once"], "optB88-vdW": [9.7, 11.5]}}}, "fastest_reaction_by_r²SCAN+rVV10_at_250_C": {"equation": "CCTBA → Co₂(CO)₅(C₆H₁₀)* + CO*", "doubts": ["Some of these results are doubtful; see the notes after them."], "sort": "scission of its Co–CO bond", "lengths_at_its_top_Å": {"Co–C, parting": 2.41}, "vibrations": "estimated", "log10_prefactor_per_second_at_250_C": 13.9, "notes_on_the_results": {"doubts": ["By r²SCAN+rVV10 at 250 °C its product mostly falls back, so its rate rests on the assumed further step, and would be higher if that is quicker.", "Its saddle wasn't followed down to the reactants and the products.", "Its product has a Co₂CuC₁₂H₁₀O₆ with no bond to the face or the layer. Whether that would stay wasn't calculated.", "The search drew one of the face's own Cu atoms 10.5 Å up, and the energies include that. No barrier to that was calculated.", "No barrier to that was calculated."]}}}}, "precursor_on_a_layer_with_one_molecule_missing": {"Cu(111)": {"note": "These take the layer as given, though r²SCAN+rVV10 doesn't show it to stay at 350 °C.", "not_searched": ["The clean face's reaction CCTBA → C₁₂H₉Co₂O₆* + H*, by C–H scission wasn't searched here."], "whole_molecule": {"held_by": "no bond or hydrogen bond, going by distances", "shortest_distances_Å": {"its O to an inhibitor's H": 2.62}, "height_of_its_Co_above_the_undisturbed_layer's_highest_heavy_atom_Å": 2.6, "bader_charge_of_the_bound_molecule_e": -0.13, "binding_energy_eV": {"r²SCAN+rVV10": -0.66, "rev-vdW-DF2": -0.57, "optB88-vdW": -0.9, "spread": "0.33 eV (50%)"}, "vibrations": "estimated", "desorption": {"log10_rate_constant_per_second": {"r²SCAN+rVV10": [12.4, "at once", "at once"], "rev-vdW-DF2": ["at once", "at once", "at once"], "optB88-vdW": [9.5, 11.3, 12.5]}}}, "other_reactions": [{"equation": "CCTBA → Co₂(CO)₆* + C₆H₁₀*", "doubts": ["Its way in between the inhibitors wasn't followed all the way from the gas, and may have a higher point.", "Some of these results are doubtful; see the notes after them."], "notes_on_the_results": {"doubts": ["At 250 °C its product mostly falls back.", "Its saddle wasn't followed down to the reactants and the products.", "Its product has a Co₂CuC₁₂H₁₀O₆ with no bond to the face or the layer. Whether that would stay wasn't calculated.", "The search moved inhibitors by up to 2.4 Å across the face, and the energies include that. No barrier to those moves was calculated, so the layer may block more than this shows.", "The search drew one of the face's own Cu atoms 9.6 Å up, and the energies include that. No barrier to that was calculated.", "The search drew one of the face's own Cu atoms 9.7 Å up in the products, and the energies include that. No barrier to that was calculated."]}}]}}, "run_times": {"about": "Measured hours of all the calculations that this pair draws on, most of which other records share. A card is a GPU.", "programs": ["dft", "dft", "PET-MAD-S 1.6.0", "dft-python", "simple-dftd3 1.7"], "r²SCAN+rVV10": {"core_hours": 3913.14}, "rev-vdW-DF2": {"core_hours": 428.11}, "optB88-vdW": {"core_hours": 429.1}, "HSE06-D3(BJ)": {"core_hours": 37.57, "card_hours": 0.04}, "ωB97M-V": {"core_hours": 371.58, "card_hours": 0.08}, "searches, and other runs": {"core_hours": 1315.93, "card_hours": 0.31}}}